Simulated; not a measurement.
{"formula": "Hf2N2S", "space_group": "P-3m1", "property": "surface energy and band edges", "of": {"face": "(0 1 -1 1)", "termination": "N, with Hf at 0.74 Å beneath it as cut"}, "method": {"name": "r²SCAN on a slab, with HSE06 for the band edges that are marked so", "program": "dft", "known_error": "In our tests on ten faces, ionisation energies were on average 0.4 eV off in HSE06 and 0.8 in r²SCAN, and up to 1.1 and 1.7 too low (MgO), and seven faces' affinities 0.3 and 0.4 eV off on average, and up to 0.9 and 1.2; the surface energy is untested."}, "notes": ["The cut breaks 7.8 Hf–N (2.11 Å) and 7.8 Hf–S (2.81 Å) bonds per nm², for the two new faces together.", "The slab is bare and stoichiometric. A learned potential (PET-OMat) chose its cut and starting positions, from which r²SCAN relaxed it, with its middle held. A reconstruction may have been missed.", "The values leave out spin–orbit coupling.", "The remaining notes are on the crystal's structure and ground state.", "A real form can lie above another if it is made at high pressure or temperature. DFT can also misrank two forms, as r²SCAN puts rutile above anatase, and hcp Co above bcc.", "The gap in r²SCAN is typically 20 to 30% too narrow, by our tests."], "caution": "The crystal's structure or ground state is in some doubt; see the notes after the results.", "values": {"surface_energy_J_per_m2": 1.15, "ionisation_energy_eV": 5.24, "electron_affinity_eV": 4.04, "ionisation_energy_hse06_eV": 5.6, "electron_affinity_hse06_eV": 3.83, "gap_at_face_eV": 1.2, "tensile_surface_stress_averaged_over_directions_N_per_m": 2.8, "outer_atoms_move_out_from_slab_middle_A": {"N": -0.06}}, "structure": {"cell": {"a": 3.579, "c": 6.418}, "sites": [["Hf", "2d", "1/3", "2/3", 0.2966], ["N", "2d", "1/3", "2/3", 0.6342], ["S", "1a", 0, 0, 0]], "relaxed_in": "r²SCAN", "starting_structure": "a calculated one from the Materials Project", "slab": {"atoms": 40, "thickness_A": 22.3, "surface_cell": {"a": 3.58, "b": 7.35, "gamma": 104.1}}}, "ground_state": {"method": "r²SCAN", "program": "dft", "energy_above_hull_meV_per_atom": 15, "magnetic_order": "none"}, "notes_on_the_results": {"notes": ["The remaining notes are on the crystal's structure and ground state.", "The crystal lies 15 meV per atom above another structure of this formula, one built by analogy with a form of Zr₂N₂S, in space group P6_3/mmc."]}, "run_times": {"this_property": ["The learned potential PET-OMat, first guess at the structure, which DFT may not use (5 atoms): 9 s on 4 vCPUs (AMD EPYC).", "The learned potential PET-OMat, screening and relaxations of candidate slabs, 3 runs (at most 128 atoms): from 32 s (1 face) to 3.3 min (13 faces) on 16 vCPUs (AMD EPYC), summing to 4.6 min.", "r²SCAN relaxation in a fixed cell, 6 runs (cell with vacuum): from 13 s (20 atoms, 15 k-points, 6 steps) to 47 s (70 atoms, 9 k-points, 5 steps) on 16 vCPUs (AMD EPYC), summing to 2.8 min.", "r²SCAN single point, 7 runs: from 9 s (5 atoms, 162 k-points) to 45 s (30 atoms, 18 k-points, cell with vacuum) on 4 vCPUs (AMD EPYC), summing to 2.5 min.", "r²SCAN single point, 5 runs (cell with vacuum): from 15 s (30 atoms, 24 k-points) to 40 s (70 atoms, 9 k-points) on 16 vCPUs (AMD EPYC), summing to 2.0 min.", "r²SCAN single point with band energies, 3 runs (cell with vacuum): from 31 s (30 atoms, 24 k-points, bands at 28 k-points) to 81 s (70 atoms, 9 k-points, bands at 20 k-points) on 16 vCPUs (AMD EPYC), summing to 2.7 min.", "r²SCAN single point with band energies, 2 runs (5 atoms, bands at 1 k-point): 5 s (243 k-points) and 5 s (144 k-points) on 4 vCPUs (AMD EPYC).", "HSE06 single point (5 atoms, 243 k-points): 12 s on 16 vCPUs (AMD EPYC).", "HSE06 single point, 3 runs (cell with vacuum): from 2.3 min (20 atoms, 8 k-points) to 20 min (50 atoms, 4 k-points) on 16 vCPUs (AMD EPYC), summing to 29 min.", "Together these used 11 vCPU-hours.", "These runs were for 3 cuts of its faces together."]}}